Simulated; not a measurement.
{"formula": "Ca2NiAsO6", "space_group": "P2_1/m", "property": "refractive index and optical absorption", "method": {"name": "r²SCAN+U by independent particles, moved to HSE06's gap, without excitons, local fields, phonons or spin–orbit coupling", "program": "dft", "known_error": "We have no test on magnets, and in our tests on 54 other crystals with direct gaps over 1.2 eV, it missed the refractive index measured below the gap by 3% on average."}, "notes": ["HSE06 can hold up moments and open a false gap in a compound that is really a metal, as many with one d electron or a mixed valence are.", "The onsets share the error of HSE06's gap. In our tests on 44 magnetic insulators of 3d metals, HSE06 missed the measured gap, mostly an edge of absorption, by 0.7 eV on average, and was usually too wide.", "The remaining notes are on the crystal's structure and ground state.", "In our tests on oxides, the gap in r²SCAN with a U missed measured ones by 0.5 eV on average, and was about as often too wide as too narrow.", "r²SCAN+U can choose the wrong magnetic order, or give one to a crystal that really has none."], "caution": "Some of these results are doubtful; see the notes after them.", "values": {"refractive_index_at_long_wavelengths": 2.79, "electronic_permittivity": 7.78, "refractive_index_at_589_nm": 1.67, "refractive_index_at_589_nm_by_polarisation": {"along b": 1.26, "at 41° from a": 2.02, "at 38° from c": 2.2}, "birefringence_at_long_wavelengths": 1.116, "birefringence_at_589_nm": 0.94, "abbe_number": null, "onset_of_direct_absorption_at_1_per_μm_eV": 1.21, "onset_above_band_gap_eV": 0.08, "onset_of_direct_absorption_at_10_per_μm_eV": 1.32, "direct_absorption_at_589_nm_per_μm": 23, "efficiency_of_an_ideal_solar_cell_0.5_μm_thick_by_direct_absorption_percent": 30.1}, "structure": {"cell": {"a": 5.29, "b": 7.393, "c": 5.397, "beta": 87.91}, "sites": [["Ca", "2e", 0.0108, 0.25, 0.5564], ["Ca", "2e", 0.4919, 0.25, 0.0428], ["Ni", "2a", 0, 0, 0], ["As", "2d", 0.5, 0, 0.5], ["O", "2e", 0.5824, 0.25, 0.4826], ["O", "2e", 0.9258, 0.25, 0.9848], ["O", "4f", 0.2303, 0.0366, 0.3122], ["O", "4f", 0.3052, 0.0393, 0.7842]], "relaxed_in": "r²SCAN+U (U = 2.4 eV on Ni)", "starting_structure": "a calculated one from the Open Quantum Materials Database"}, "ground_state": {"method": "r²SCAN+U", "program": "dft", "energy_above_hull_meV_per_atom": 134, "magnetic_order": "antiferromagnetic"}, "notes_on_the_results": {"notes": ["Every transition is moved up by 0.89 eV, which makes the least direct gap 1.21 eV, as in HSE06. The band gap in HSE06 is 1.13 eV, and without phonons nothing is absorbed between the two.", "The transition across r²SCAN+U's least direct gap is weak: its Kane energy 2|p|²/m is 0.02 eV, as a mean over polarisations. No transition at that point up to 3.0 eV higher has a mean Kane energy of 1 eV.", "The polarisations' onsets lie close together: their spread, from where one reaches 1 per μm to where all do, is 0.06 eV.", "Up to 8 eV, the mean ε₂, smoothed by 0.1 eV, has peaks of 12 at 1.6 eV, 2.5 at 4.7 eV and 2.4 at 5.7 eV.", "Light of 589 nm lies above the direct gap, so the index there is the real part of a complex one, which we haven't tested and which can change fast with the wavelength. The mean index rises by 0.1969 from 656 to 486 nm, for an Abbe number of 3.4, which doesn't count, since the crystal absorbs at or near those wavelengths.", "Sunlight (AM1.5G) offers 43.5 mA/cm² above the band gap of 1.13 eV, of which a film 500 nm thick on a mirror, with no reflection at its front, absorbs 39.3 by direct transitions. With only the radiative loss of a perfect absorber with that gap, a film's efficiency would be 30.1%. That is as uncertain as the absorption near the edge.", "The shift exceeds the gap that it corrects, so the strength of the absorption near the edge is uncertain. Where that absorption is strong, the index is uncertain too, even at long wavelengths. In a magnet one shift for all transitions is crude, and those within an ion's own shell, which colour many such crystals, are missing."]}, "run_times": {"this_property": ["HSE06 single point with band energies (40 atoms, 3×3×3 k-mesh, bands at 10 k-points, spin-polarised): 2.0 min on 32 vCPUs (AMD EPYC).", "r²SCAN+U single point with independent-particle optics (40 atoms, 96 k-points, 48-point k-mesh for the optics, 338 bands, k·p interpolation between the k-points, spin-polarised): 2.5 min on 16 vCPUs (AMD EPYC).", "r²SCAN+U single point with independent-particle optics (40 atoms, 96 k-points, 1 k-point for the optics, 105 empty bands, spin-polarised): 2.7 min on 16 vCPUs (AMD EPYC).", "Together these used 2.5 vCPU-hours."]}}